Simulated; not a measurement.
{"formula": "Cs2AmF6", "space_group": "P-3m1", "property": "band gap", "method": {"name": "HSE06, without phonons or spin–orbit coupling", "program": "our DFT code", "known_error": "We have no test on such magnets, and in our tests on four magnetic dioxides of actinides HSE06 missed the measured gap by 0.3 eV on average."}, "notes": ["The least direct gap is taken within one spin.", "With americium this gap may depend on the code: in our one test, of its diiodide, VASP's was 0.4 eV narrower than our DFT code's.", "HSE06's band edges were sought on its k-mesh, at points where the ground state's bands lie at or near their edges, and where its own levels pointed to a narrower gap. So a place that symmetry doesn't fix is usually taken from those bands, and is only rough.", "Spin–orbit coupling, which is left out, splits a partly filled f shell, and may change this gap markedly.", "Coordinates of k are in the reciprocal axes of the conventional cell.", "The remaining notes are on the crystal's structure and ground state.", "Rough estimates, from structures that learned potentials relaxed, put some other structures of this formula higher, and DFT didn't calculate them.", "Nearly all the compounds of Am from which the hull is built are copies of like elements' compounds, so a missing competing phase is likelier than usual.", "A partly filled 5f shell has several states in r²SCAN, and a calculation can end in one that is up to 0.1 eV per atom above the lowest, with another gap and another ranking of the magnetic orders. In our tests against measurement, r²SCAN bound trivalent americium too weakly, by about 0.8 eV for each Am atom, and tetravalent by 0.4. So it can make americium divalent where it really isn't.", "r²SCAN puts the filled 5f levels of americium too high and the empty ones too low, so the real gap may be much wider than r²SCAN's, as it was by 1.5 to 2 eV in our tests of three dioxides.", "r²SCAN can choose the wrong magnetic order, or give one to a crystal that really has none."], "caution": "The crystal's structure or ground state is in some doubt; see the notes after the results.", "structure": {"cell": {"a": 6.613, "c": 4.894}, "sites": [["Cs", "2d", "1/3", "2/3", 0.2941], ["Am", "1a", 0, 0, 0], ["F", "6i", 0.1602, 0.8398, 0.7713]], "relaxed_in": "r²SCAN", "starting_structure": "a guess, made by putting other elements into another crystal's structure, with its cell estimated from like compounds, by learned potentials and a fit to DFT's volumes"}, "values": {"band_gap_eV": 3.44, "gap_type": "indirect", "valence_top_at": "Γ", "conduction_bottom_at": "M", "least_direct_gap_eV": 3.48, "least_direct_gap_at": "near k = (0.19, 0.19, 0)", "band_gap_with_spin_orbit_eV": null}, "ground_state": {"method": "r²SCAN", "program": "our DFT code", "energy_above_hull_meV_per_atom": 0, "band_gap_eV": 1.27, "band_gap_with_spin_orbit_eV": 1.23, "magnetic_order": "ferromagnetic", "kind_of_order_is_decided_in_this_method": false}, "notes_on_the_results": {"notes": ["Both edges belong to the majority spin.", "HSE06 with spin–orbit coupling isn't set up here for magnets. The change that the coupling makes in r²SCAN would leave a gap of 3.40 eV, but what it does to this partly filled shell there needn't hold in HSE06.", "The remaining notes are on the crystal's structure and ground state.", "The ground state's moments on americium are the spins alone, without the orbital moments that spin–orbit coupling brings. The real moments on americium, and their order, may be quite different, or they may vanish.", "The magnetic order is undecided, since the lowest states are too close to rank with confidence.", "A distortion to a lower symmetry strains the crystal by up to 1.4% and shifts atoms by up to 0.06 Å, which is averaged out in the structure that is given."]}, "run_times": {"this_property": ["Our DFT code, HSE06 single point with band energies, 2 runs (9 atoms, 48 k-points, bands at 3 k-points, spin-polarised): 2.5 to 3.1 min each on 16 vCPUs (Intel Xeon).", "Our DFT code, PBEsol+U single point, 2 runs (9 atoms, 18 k-points, spin-polarised): 10 to 12 s each on 4 vCPUs (Intel Xeon).", "Our DFT code, PBEsol+U search for the lowest filling of the orbitals (9 atoms, 18 k-points, spin-polarised, light settings): 26 s on 4 vCPUs (Intel Xeon).", "Together these used 93 vCPU-minutes."]}}